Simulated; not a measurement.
{"formula": "LaNi2AsP", "space_group": "P4/nmm", "property": "electric field gradients and quadrupole couplings", "method": {"name": "r²SCAN", "program": "our DFT code", "known_error": "In our tests on 74 crystals, 83 quadrupole couplings of various elements lay typically 10% from the measured ones, and within 25% four times in five, though small ones can be far off."}, "notes": ["The gradients are for atoms at rest. Vzz is the tensor's principal value of largest size. A coupling is the size of eQVzz/h, for the isotope's tabulated quadrupole moment Q (Stone, IAEA, INDC(NDS)-0833, 2021). A site's number counts its element's sites in the structure's order."], "caution": "Some of these results are doubtful; see the notes after them.", "structure": {"origin_choice": 2, "cell": {"a": 4.165, "c": 9.322}, "sites": [["La", "2c", 0.25, 0.25, 0.2407], ["Ni", "2a", 0.75, 0.25, 0], ["Ni", "2c", 0.25, 0.25, 0.6258], ["As", "2b", 0.75, 0.25, 0.5], ["P", "2c", 0.25, 0.25, 0.876]], "relaxed_in": "r²SCAN", "starting_structure": "a calculated one from the Open Quantum Materials Database"}, "values": {"sites": {"La": {"Vzz_1e21_V_per_m2": 2.29, "asymmetry": 0.0, "isotope": "139La", "quadrupole_coupling_size_MHz": 11.4, "highest_NQR_line_MHz": 2.45}, "Ni1": {"Vzz_1e21_V_per_m2": 0.78, "asymmetry": 0.0, "isotope": "61Ni", "quadrupole_coupling_size_MHz": 3.07, "highest_NQR_line_MHz": 1.54}, "Ni2": {"Vzz_1e21_V_per_m2": -1.45, "asymmetry": 0.0, "isotope": "61Ni", "quadrupole_coupling_size_MHz": 5.67, "highest_NQR_line_MHz": 2.84}, "As": {"Vzz_1e21_V_per_m2": -13.6, "asymmetry": 0.0, "Vzz_axis": "along c", "isotope": "75As", "quadrupole_coupling_size_MHz": 102, "highest_NQR_line_MHz": 51.1}, "P": {"Vzz_1e21_V_per_m2": 0.7, "asymmetry": 0.0}}}, "ground_state": {"method": "r²SCAN", "program": "our DFT code", "energy_above_hull_meV_per_atom": 70, "magnetic_order": "none"}, "notes_on_the_results": {"notes": ["By Löwdin's projections, As's p orbital along the axis of Vzz holds 1.33 electrons, and the two across it 1.14 each on average. These counts move charge from anions to cations, so they compare only between sites with like neighbours, and to about 0.03 electron. In our tests an imbalance of under 0.2 electron followed the gradient poorly.", "The gradient at Ni1 and Ni2 is less sure than the known error says. In our repeats of gradients over 0.3 × 10²¹ V/m² that passed our other checks, our DFT code's and VASP's sizes differed by over a quarter at 17 of 48 sites of Ni and 12 of 44 of Ir, against 4% of all others.", "At La, Ni1, Ni2 and P, a coarser mesh of k-points may change the gradient by up to a quarter, or by 0.04 × 10²¹ V/m² where it is small."]}, "run_times": {"this_property": ["Our DFT code, r²SCAN single point with electric field gradients (10 atoms, 2,352 k-points): 17 s on 16 vCPUs (AMD EPYC).", "Our DFT code, r²SCAN single point with electric field gradients (10 atoms, 1,152 k-points): 37 s on 4 vCPUs (AMD EPYC).", "Our DFT code, r²SCAN single point (10 atoms, 576 k-points): 30 s on 4 vCPUs (AMD EPYC).", "Together these used 9.0 vCPU-minutes."]}}